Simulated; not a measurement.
{"formula": "CsNb(PO4)2", "space_group": "C2/m", "property": "orbital make-up of the electronic states", "method": {"name": "r²SCAN, with Löwdin's projections of the states", "program": "our DFT code", "known_error": "In our tests on 61 crystals, our DFT code and VASP agreed within 0.05 eV on a centre and 1 point on a share nine times in ten, but another choice of orbitals often changes a share by 10 to 60% of itself, and typically moves a centre by 0.1 eV, or by 0.3 for an early metal's d and 0.7 for a metal's p."}, "notes": ["Our DFT code projects the states on free atoms' orbitals, made orthogonal by Löwdin's method, and our own script averages over energy, so counts and shares are approximate.", "A shell's centre is the mean energy of the middle 80% of its filled states, over all its element's atoms, and its marks are the means around their 10% and 90% points. Its count includes its share of the bonds, so a formally empty shell has one too.", "What a shell has below the lowest energy that is counted, as in the 2s bands of N, O and F, is left out, so its count can be short.", "Energies are from the valence-band top, and states are counted down to −12 eV, or −17 for Cs 5p. A shell may have gaps between its marks, so its centre is a mean and needn't be a level. Weight in a distant band can pull a mark far out, and the centre too.", "The shares of the highest filled and the lowest empty state are means over any states that are degenerate with them. Those within 0.3 eV can differ, since a flatter band nearby can outweigh that state.", "The rest of the states lies in shells that aren't named, such as most elements' outer s, or in no orbital, as between the atoms. Most metals' empty p shells aren't projected on, so their neighbours' counts and shares take in part of that weight.", "The empty d shell of Cs isn't projected on, so the other atoms' shares take in part of that weight.", "These states are calculated without spin–orbit coupling, which would split Cs 5p.", "The remaining notes are on the crystal's structure and ground state.", "In a wide-gap oxide of Ti, V, Nb, Ta, Mo or W, the gap in r²SCAN is typically 0 to 15% below the measured edge of absorption, by our tests."], "values": {"filled_shells": {"Cs 5p": {"electrons_per_atom": 6.0, "centre_eV": -5.18, "lower_mark_eV": -5.4, "upper_mark_eV": -4.3}, "Nb 4d": {"electrons_per_atom": 2.5, "centre_eV": -4.73, "lower_mark_eV": -8.4, "upper_mark_eV": -1.8}, "P 3p": {"electrons_per_atom": 1.0, "centre_eV": -4.9, "lower_mark_eV": -7.2, "upper_mark_eV": -1.5}, "O 2p": {"electrons_per_atom": 5.0, "centre_eV": -2.76, "lower_mark_eV": -6.6, "upper_mark_eV": -0.3}}, "shares_within_0.3_eV_of_the_valence_band_top_percent": {"O 2p": 96, "P 3p": 1, "Nb 4d": 1, "the rest": 2}, "shares_within_0.3_eV_of_the_conduction_band_bottom_percent": {"Nb 4d": 71, "O 2p": 17, "P 3p": 5, "the rest": 7}, "shares_of_the_highest_filled_state_percent": {"O 2p": 97, "P 3p": 1, "the rest": 2}, "shares_of_the_lowest_empty_state_percent": {"Nb 4d": 73, "O 2p": 13, "P 3p": 7, "the rest": 8}}, "structure": {"cell": {"a": 8.737, "b": 5.26, "c": 8.863, "beta": 93.48}, "sites": [["Cs", "2a", 0, 0, 0], ["Nb", "2c", 0, 0, 0.5], ["P", "4i", 0.3569, 0, 0.6924], ["O", "4i", 0.2114, 0, 0.5811], ["O", "4i", 0.322, 0, 0.8535], ["O", "8j", 0.0482, 0.264, 0.3517]], "relaxed_in": "r²SCAN", "starting_structure": "a measured one from the Crystallography Open Database"}, "ground_state": {"method": "r²SCAN", "program": "our DFT code", "energy_above_hull_meV_per_atom": 0, "magnetic_order": "none"}, "notes_on_the_results": {"notes": ["The highest energy at which Cs 5p holds most of the states is −4.98 eV, with no empty range between that and the next filled states."]}, "run_times": {"this_property": ["Our DFT code, r²SCAN single point with density of states (12 atoms, 108 k-points, 1,008-point k-mesh for the density of states): 16 s on 16 vCPUs (AMD EPYC)."]}}